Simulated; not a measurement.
{"formula": "C3H5N7O5", "space_group": "P2_1", "property": "effective masses", "method": {"name": "r²SCAN+rVV10 without spin–orbit coupling or phonons, as the bare bands' conductivity masses, averaged over each edge's carriers at 300 K", "program": "The DFT code and BoltzTraP2 26.3.1"}, "notes": ["A carrier's mass is the harmonic mean over directions.", "The distance to the next band is the least at one k-point, among the states within 0.1 eV of the edge.", "A density-of-states mass gives the effective density of states at 300 K, and can lie under the conductivity mass where a band isn't parabolic.", "Values are capped at 50 mₑ. A heavier mass is only rough, and the interpolation's noise can make it far too light.", "Coordinates of k are in the reciprocal axes of the conventional cell.", "The remaining notes are on the crystal's structure and ground state.", "In a crystal of molecules, the gap in r²SCAN+rVV10 was typically 35 to 45% narrower than by G₀W₀ in our tests."], "caution": "Some of these results are doubtful; see the notes after them.", "values": {"electron_mass_mₑ": 6.6, "electron_masses_by_direction_mₑ": {"along b": 2.9, "along a": 10, "normal to the ab plane": "over 50"}, "electron_density_of_states_mass_mₑ": 11, "effective_density_of_conduction_states_at_300_K_per_cm3": 8.6e+20, "conduction_bottom_at": "near k = (0, 0.43, 0.5)", "distance_to_the_next_conduction_band_eV": 0.0, "hole_mass_mₑ": 44, "hole_masses_by_direction_mₑ": {"along b": 28, "along c": 33, "normal to the bc plane": "over 50"}, "hole_density_of_states_mass_mₑ": 28, "effective_density_of_valence_states_at_300_K_per_cm3": 3.7e+21, "valence_top_at": "near k = (0.15, 0.32, −0.51)", "distance_to_the_next_valence_band_eV": 0.0}, "structure": {"cell": {"a": 7.427, "b": 4.969, "c": 10.278, "beta": 95.83}, "sites": [["C", "2a", 0.1167, 0, 0.1642], ["C", "2a", 0.2753, 0.2248, 0.0362], ["C", "2a", 0.3448, 0.6037, 0.6884], ["H", "2a", 0.0515, 0.9449, 0.2494], ["H", "2a", 0.2449, 0.3783, 0.2234], ["H", "2a", 0.2418, 0.921, 0.8912], ["H", "2a", 0.3085, 0.7183, 0.489], ["H", "2a", 0.3537, 0.3767, 0.9931], ["O", "2a", 0.1023, 0.039, 0.6885], ["O", "2a", 0.12, 0.0843, 0.4796], ["O", "2a", 0.3114, 0.6369, 0.8011], ["O", "2a", 0.3407, 0.6057, 0.3351], ["O", "2a", 0.4976, 0.1832, 0.8246], ["N", "2a", 0.1183, 0.8527, 0.0589], ["N", "2a", 0.1586, 0.973, 0.5851], ["N", "2a", 0.2138, 0.2297, 0.1537], ["N", "2a", 0.2175, 0.9979, 0.9807], ["N", "2a", 0.2742, 0.7617, 0.582], ["N", "2a", 0.4593, 0.4254, 0.6357], ["N", "2a", 0.4638, 0.7385, 0.2864]], "relaxed_in": "r²SCAN+rVV10", "starting_structure": "a measured one from the Crystallography Open Database"}, "ground_state": {"method": "r²SCAN+rVV10", "program": "dft", "energy_above_hull_meV_per_atom": 502, "magnetic_order": "none"}, "notes_on_the_results": {"notes": ["Electrons, whose edge lies at a point near k = (0, 0.43, 0.5): 2.86 mₑ along b, 9.98 along a and over 320 normal to the ab plane, with a harmonic mean of 6.62. Their density-of-states mass, with all bands and valleys, is 10.6 mₑ. At the edge's own wavevector, the next band lies 0.02 eV higher. Among the states within 0.1 eV of the edge, that vertical distance falls to zero.", "The valence band comes within 0.02 eV of its top at a point near k = (0, 0.43, 0.5) too.", "Holes, whose edge lies at a point near k = (0.15, 0.32, −0.51): 27.9 mₑ along b, 33.1 along c and 390 normal to the bc plane, with a harmonic mean of 43.7. Their band comes within 0.02 eV of that edge at a point near k = (0, 0.43, 0.5), where the gap counts as direct. Their density-of-states mass, with all bands and valleys, is 27.7 mₑ. At the edge's own wavevector, the next band lies 0.07 eV lower. Among the states within 0.1 eV of the edge, that vertical distance falls to zero.", "HSE06 puts the valence top at Γ, so the holes' masses may differ from these."], "on_the_method": {"known_error": "We have no test on crystals of molecules or on bands as narrow as its electrons' and holes', whose masses depend strongly on the functional, and whose real carriers often hop as small polarons."}}, "run_times": {"this_property": ["r²SCAN+rVV10 single point with band energies, 6 runs (40 atoms, 24 k-points): from 12 s (bands at 2 k-points) to 82 s (bands at 320 k-points) on 16 vCPUs, summing to 4.2 min.", "BoltzTraP2, band interpolation and Boltzmann transport (40 atoms, 8 bands, 405 irreducible k-points): 5 s on 4 vCPUs (AMD EPYC).", "Together these used 68 vCPU-minutes."]}}